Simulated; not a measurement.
{"film": "NiSi2", "face": "NiSi₂(111)", "precursor": "Ni(dmap)2", "co_reactants": ["SiH3CH3"], "abbreviations": {"Hdmap": "1-dimethylamino-2-propanol, C5H13NO", "dmap": "1-dimethylamino-2-propoxide, C5H12NO"}, "about": "A calculated cycle of thermal atomic layer deposition (ALD), in growth on one face of the film itself, so it says nothing of nucleation on another material. Its values are calculated, and use a measurement only where they say so. The precursor and the process may never have been tried, and volatility wasn't calculated. * marks an adsorbed species, (g) a gas and (s) a solid. Formulas show which atoms are joined, and no multiple bonds.", "caveat": "In rev-vdW-DF2's tests of this slab with Cl, CO and an adatom, a finer k-mesh than the energies' moved an energy of adsorption by up to 0.02 eV (2.5%), a wider cell (where the site was the same) by 0.009 eV (1.1%), and more held layers by 0.01 eV (1.2%), where the percentages are of those energies' mean size.", "series": ["Thermal ALD on NiSi₂(111) with SiH3CH3, in which the metal's precursor changes", "Thermal ALD on NiSi₂(111) from Ni(dmap)2, in which the co-reactant changes", "Thermal ALD from Ni(dmap)2 and SiH3CH3, in which the film or its face changes"], "conditions": "Ni(dmap)2 at 10 Pa for 2 s, then SiH3CH3 at 100 Pa for 10 s, each followed by 5 s in vacuum.", "method": {"slab": "The slab was cut from the crystal at rev-vdW-DF2's lattice (a = 5.437 Å), and is 10.9 Å thick, with its lowest 50% of atoms held and Si outermost. In rev-vdW-DF2 it had the lowest surface energy of 18 endings of 9 low-index faces that aren't polar, each in its smallest cell, at chemical potentials midway between those of the film's equilibria with its two neighbouring solids.", "dft": "Plane-wave PAW DFT in our DFT code. Each adsorbed fragment and each step was calculated alone on a slab about 11 to 14 Å wide. Learned potentials proposed poses and paths, and rev-vdW-DF2 gave the structures and the adsorbates' harmonic vibrations. r²SCAN+rVV10, optB88-vdW and RPBE are single points on those. optB88-vdW is close kin to rev-vdW-DF2, so their agreement shows little. RPBE has no dispersion, and can leave a molecule unbound on those structures, which acts as a false barrier to its landing, so its kinetics means little for bulky precursors.", "network": "The steps were listed by rule: the loss of each ligand, the scissions of small fragments, chosen transfers of H and of ligands, and the ways to volatile products. A step outside that list may be faster. A metal complex or silane that any of our cycles doses is taken only in the pose in which it lands, even where a step makes it on the face. Some have a form that is lower by 0.2 to about 2 eV, so such a step can be far too slow. A larger ligand breaks down only by the one or two routes that a rough search with the learned potential PET-MAD found easiest, and takes H in one order. That choice matters: for one Ru precursor, adding other cycles' carbon fragments cut the growth 7 to 600 times, and the precursor's own deposition thousands of times.", "rates": "Harmonic transition-state theory, on the adsorbates' own modes less a saddle's lowest, with those under 50 cm⁻¹ raised to that, and ideal gases with their full entropy. There's no tunnelling, and equivalent paths count once. Diffusion and a molecule's landing in its adsorbed state are assumed to have no barrier. An atom joins or leaves a solid, with no barrier, as a bare adatom. On a flat face a lone one usually lies well above the solid, so the last ligand may leave more easily at a real step or island. A metal atom can also do so with one of the face's O, as at a kink, and in a further run with one halogen. Either can give etching, which may or may not be real. Where DFT's layers of a compound film's own elements, or of Al or Zn, gather into islands, atoms also pass straight between those and the solids, which can speed etching as well as growth, though a step's values are a lone adatom's. Other atoms first have to leave theirs.", "simulation": "Our own mean-field rate equations, with 15 sites a nm² and nothing fitted to measurements, ran from the clean face for up to 100 cycles. Residues can go on building up for thousands, so even a growth that isn't marked as still changing may later fall, or stop. By-products never return, one with a metal, Si or B but no C or H leaves no faster than its vapour pressure in that functional allows (where it isn't also a reactant, and the calculated solids and 100 Pa of O2 can make it up; RPBE's is often many powers of ten above the others', and can give false etching), and the face keeps its structure. In a cycle, residues stay on top and block the face, and a solid that their chemical potentials favour is only noted. The precursor was also run by itself, on the steps that all its cycles on this face share, and once more with its metal's carbides, nitrides, oxides and phosphides free to grow and one atomic layer of the film within reach. Any carbon of its own can also become graphite, with no barrier, in a third such run, and in no other. In those three its own O, and its N except on a nitride, are crowded as its other fragments are. No other solid has a surface of its own, so the model can miss the growth of an oxide that ends a real window. The cycles ended sooner only where they repeated exactly, or were very slow to integrate. Any others are marked as still changing if their deposit varied by over 5% plus 0.005 atoms a nm² in the last 30, unless they swing. A swing's mean can depend on the time steps. The metal and each calculated compound of the film's two elements can grow, with no barrier to nucleation or to mixing, though a bare metal atom reaches a compound only through its pure solid, and one atomic layer of the earlier film can react in each cycle, or in the whole of a reactant's run by itself. Many windows rest on that depth. Si or B that nothing takes up stays adsorbed, so its dose limits itself by assumption. Bare foreign adatoms that are under 1e-20 a site name no solid, unless the face also holds islands of them, or bare carbon chains.", "crowding": "A fragment's binding weakens as in DFT's layers of it, or of one with the same two or more atoms other than H, and steeply beyond the densest, which a small cell can make too sharp for a large ligand. Any other, and NH3, is raised by the layer's spreading pressure times its van der Waals footprint, and if it's volatile by at most its binding. Any attraction in DFT's layers is left out, unless single atoms gather into islands. A gas with a calculated vapour pressure counts as volatile above 1e-4 Pa, a sharp switch that can itself start or stop the growth. Only this cycle's own layers lend their curves, so another cycle on this face may crowd the same fragment differently. A molecule that may lie on top of the layer takes almost no room, so one that evaporates slowly can pile up past a layer. A metal complex's saddle is raised as its reactants are, and any other by the mean of its two sides. There are no hydrogen bonds between unlike species, so NH3 and H2O are hindered too much. In 5678 of our rev-vdW-DF2 calculations of a fragment or a saddle in a layer of another, made after this rule was chosen, the mean rise was 0.52 eV, and 0.80 eV by this rule, whose mean error was 0.50 eV (77% of the rises' mean size). 40% of those layers were of O, CO, Cl or F, and 75% on pure metals. A full layer can jam, since a step's products need their whole size in it, which can give a false lack of growth. Growth can be very sensitive to those sizes: making one residue 7% smaller cut one cycle's a hundredfold, and giving fragments that differ only in H their own sizes, in place of one, moved some onsets by over 200 K, in several functionals alike. The model also assumes that H crowds only H, that bare metal atoms crowd only each other, that a co-reactant's own O, N, halogen, Si, B, Al or Zn species crowd only each other (but for O beside a halide or oxide precursor), and that all the rest crowd each other. In DFT's layers those groups do crowd each other. The assumption stands in for a real layer's defects and for reactions on top of it, so the groups' amounts can add up to more than a real face holds. One further run has a single group. Where a layer was calculated in two cells, and its lone fragment binds more strongly in the wider one than in the narrower, that gain is left out, as is any smaller repulsion."}, "checks_against_measurements": ["This model missed our pass mark against published processes (70% of each outcome right, and temperatures within 50 K, better than guessing their median and 75% in order). So did an earlier version, whose cases guided its changes. It ran at its own doses, on flat faces, and is fitted to no case, but wasn't built blind to any. Growth counted, self-limited or not, at any temperature that the paper tried, unless one foreign solid stayed favoured. The figures are rev-vdW-DF2's. Its new cases are too few for a pass. Of 6 processes that grew the metal, it grew it in 3, but all of those are just old cases with one more dose. In 6 that grew an oxide or a nitride, it grew no metal, but nothing else either. For 7 precursors, its temperatures of decomposition were a mean 219 K from the published ones (42% of the absolute temperature; +162 K with its sign), or 120 K (23%; +40 K) if their carbon can become graphite, against 85 K for guessing their median. Many of the published ones are only upper bounds, and one is disputed. On the old cases, which are no test of the changes, it grew the metal in 19 of the 24 that did (RPBE in 4, and rev-vdW-DF2 in 2 if every adsorbate crowds every other), and wrongly in 3 of the 11 that didn't. It was off by 78 K (16%; +58 K) in 18 lowest reported temperatures of growth, against 47 K for guessing, and by 267 K (50%; +255 K) in 8 of decomposition, or 126 K (24%; +37 K) with graphite, against 86 K. Temperatures outside 50 to 650 °C count as those ends, and without graphite 9 of the 15 precursors didn't decompose below 650 °C. Most of the processes that grew the metal burn the ligands of Ru, Rh or Ir, and none confirms the model's growth from a chloride, or of a silicide or an aluminide.", "Against the tabulated enthalpies of 26 whole reactions of 12 precursors (halides, carbonyls and RuO₄), for each molecule of precursor, the mean absolute error was 1.57 eV (47% of the mean size) in rev-vdW-DF2, 1.59 (47%) in r²SCAN+rVV10, 1.94 (57%) in optB88-vdW and 1.76 (52%) in RPBE. Every one was too far uphill in every method, so the methods' spread doesn't show this error. VASP repeated three of them in all but RPBE, and was a further 0.05 to 0.36 eV uphill (2% to 13% of the error). In rev-vdW-DF2, 93 differences between them of over 0.3 eV (5.1 on average) were 15% off, and 95% had the right sign. So rev-vdW-DF2 missed our pass mark (0.5 eV and 15%). For 3 that burn two precursors' ligands, the mean absolute error was 5.53 eV (8.9% of the mean size) in rev-vdW-DF2, 4.46 (7.1%) in r²SCAN+rVV10, 5.67 (9.1%) in optB88-vdW and 4.88 (7.8%) in RPBE. So rev-vdW-DF2 missed our pass mark (the same).", "Against 15 barriers of small molecules on Ru, Rh, Ir and NiAl, derived from measurements (three are those of functionals that match molecular beams, one of them RPBE), the mean absolute error was 0.41 eV (46% of the mean size) in rev-vdW-DF2, 0.50 (55%) in r²SCAN+rVV10, 0.35 (39%) in optB88-vdW and 0.16 (18%) in RPBE. On average rev-vdW-DF2 put the 7 from the gas 0.56 eV (77%) too low, the 5 splittings on the surface 0.29 eV (31%) too low and the 3 recombinations 0.28 eV (22%) too high. In rev-vdW-DF2, 29 differences between them of over 0.2 eV (0.87 on average) were 58% off, and 86% had the right sign. So rev-vdW-DF2 missed our pass mark (0.2 eV and 25%, with differences under 50% off and 85% right in sign). RPBE met it. Trends between faces are barely tested. No measured case had a halogen, a precursor or a large ligand, or was on Mo or a silicide.", "Against 9 binding energies of H, O and small molecules on Ru, Rh and Ir, derived from measurements, the mean absolute error was 0.33 eV (29% of the mean size) in rev-vdW-DF2, 0.49 (43%) in r²SCAN+rVV10, 0.33 (29%) in optB88-vdW and 0.29 (25%) in RPBE. In rev-vdW-DF2, all of them were too strong. RPBE's error is mostly that of NH₃ and two alkanes, which it binds too weakly or not at all. In rev-vdW-DF2, 7 differences between them of over 0.2 eV (0.61 on average) were 25% off, and 100% had the right sign. So rev-vdW-DF2 missed our pass mark (0.2 eV and 25%, with differences under 50% off and 85% right in sign). Trends between faces are barely tested. No measured case had a halogen, a precursor or a large ligand, or was on Mo or a compound."], "this_network": {"fragments": 84, "steps": {"with a saddle": 126, "with no saddle on their lowest proposed path": 5, "with an estimated top": 3, "dropped, since a fragment of theirs falls apart by itself": 1}, "layers": 21}, "how_steps_are_given": "Each functional's list is the reaction energy and the barrier (electronic, in eV), and log10 of the rate constant per second at 200, 300 and 400 °C. All are for the bare face, and count from reactants that lie apart, so crowding changes them. A rate is the constant times each reactant's coverage, and a landing's is for one site at its dose's pressure. The bonds and the prefactor are rev-vdW-DF2's, and the prefactor goes with the electronic barrier at 300 °C. The lists of fastest steps rank only scissions, chosen transfers and desorption, and not additions or most other reverse steps, which may be faster.", "cycle": {"simulation": "rev-vdW-DF2's at 525 °C", "outcome": "self-limited growth, with solid SiO2 favoured", "its last cycle's balance for each Ni atom, to two figures, without traces but with side reactions, which an endless supply of gas can make huge": "Ni(dmap)2(g) + 2 SiH3CH3(g) → NiSi2(s) + CH3N(CH3)CH2C(CH3)O(g) + 0.12 CH3CHCH2(g) + 0.95 CH3NCH2(g) + 0.096 C2H4(g) + 0.77 HCHO(g) + 1.2 C2H2(g) + 0.046 HCN(g) + 0.15 CO(g) + 5.8 H2(g) + 1.1 CH3(g) + 0.079 H2O(g)", "route": "One closed route along that cycle's net flows, for one unit of NiSi2. Others run beside it, so its net reaction needn't be the balance.", "net": {"reaction": "Ni(dmap)2(g) + 2 SiH3CH3(g) → NiSi2(s) + CH3N(CH3)CH2C(CH3)O(g) + CH3NCH2(g) + HCHO(g) + C2H2(g) + 5 H2(g) + 2 CH3(g)", "electronic energy, and free energy at 200, 300 and 400 °C with each gas at 1 bar, in eV": {"rev-vdW-DF2": [8.55, 1.69, 0.49, -0.72], "r²SCAN+rVV10": [9.04, 2.18, 0.98, -0.23], "optB88-vdW": [8.75, 1.89, 0.69, -0.52], "RPBE": [7.16, 0.3, -0.9, -2.11]}, "agreement": "The functionals disagree on the sign at 300 °C, where they differ by up to 1.88 eV, or 246% of its mean size.", "by_other_methods": {"about": "Enthalpy at 298 K, partly from measurement. The gases and the solid's free atoms are in each method, in Gaussians, with rev-vdW-DF2's vibrations. The atoms condense by their elements' measured enthalpies of sublimation (CRC Handbook, 2000), and a compound forms from its elements in rev-vdW-DF2. It has no spin–orbit coupling, whose lowering of a heavy atom would put deposition further downhill. No rate or simulation uses it. Against the tabulated enthalpies of 12 reductions of gaseous halides and oxides by H₂, the mean absolute error was 0.46 eV (20% of the mean size) in ωB97M-V, 0.55 (23%) in ωB97M(2) and 0.35 (15%) in CCSD(T). So ωB97M-V missed our pass mark (0.5 eV and 15%). On the 26 reactions by which the slabs' methods were checked, the mean absolute error was 0.72 eV (21% of the mean size) in ωB97M-V, 0.85 (25%) in ωB97M(2) and 0.32 (9.4%) in CCSD(T). On the 3 that burn ligands, the mean absolute error was 1.68 eV (2.7% of the mean size) in ωB97M-V, 1.68 (2.7%) in ωB97M(2) and 0.32 (2.1%) in CCSD(T) (on the 1 that gave a value). No scored case had Rh or Ir. The double hybrid ωB97M(2) can break down on Ni and Co complexes: it gives 4.0 eV for Ni(CO)4 → Ni + 4 CO, over twice CCSD(T)'s 1.9. No scored case had Co.", "enthalpy_at_25_°C_eV": {"CCSD(T)": 7.93, "ωB97M-V": 7.73, "ωB97M(2)": 8.6}}}, "doses": [{"dose": "Ni(dmap)2", "sum": "Ni(dmap)2(g) + 2 Si* → NiSi2(s) + CH3N(CH3)CH2C(CH3)O(g) + CH3NCH2(g) + HCHO(g) + C2H2(g) + 2 H2(g)", "steps": [{"step": "Ni(dmap)2(g) → Ni(dmap)2*", "rev-vdW-DF2": [-1.5, 0.0, 3.7, 3.7, 3.6], "r²SCAN+rVV10": [-1.72, 0.0, 3.7, 3.7, 3.6], "optB88-vdW": [-1.69, 0.0, 3.7, 3.7, 3.6], "RPBE": [0.05, 0.05, -3.4, -3.0, -2.7]}, {"step": "Ni(dmap)2* → Ni(CH3N(CH3)CH2C(CH3)O)(dmap)* + H*", "note": "Its top isn't a converged saddle, but is held where a learned potential's was.", "rev-vdW-DF2": [-1.56, 0.63, 9.0, 9.9, 10.6], "r²SCAN+rVV10": [-1.64, 0.41, 11.4, 11.9, 12.3], "optB88-vdW": [-1.55, 0.57, 9.7, 10.5, 11.0], "RPBE": [-0.99, 0.69, 8.4, 9.4, 10.1], "log10_prefactor": 15.5}, {"step": "Ni(CH3N(CH3)CH2C(CH3)O)(dmap)* → Ni(dmap)* + CH3N(CH3)CH2C(CH3)O*", "rev-vdW-DF2": [-1.32, 9.0, 9.7, 10.2], "r²SCAN+rVV10": [-1.32, 0.45, 8.2, 9.0, 9.6], "optB88-vdW": [-1.23, 0.39, 8.9, 9.6, 10.1], "RPBE": [-1.33, 0.4, 8.7, 9.5, 10.0], "bonds_at_the_saddle": "Ni–O 2.02 Å", "log10_prefactor": 13.0}, {"step": "Ni(dmap)* → Ni* + dmap*", "note": "Its lowest proposed path had no saddle. Any further barrier is the height of a pose on that path over the lowest one.", "rev-vdW-DF2": [0.15, 0.58, 8.5, 9.6, 10.4], "r²SCAN+rVV10": [0.15, 0.64, 7.9, 9.1, 10.0], "optB88-vdW": [0.18, 0.56, 8.7, 9.8, 10.6], "RPBE": [0.2, 0.3, 10.8, 11.3, 11.6], "log10_prefactor": 14.7}, {"step": "dmap* → CH3N(CH3)CHCH(CH3)O* + H*", "rev-vdW-DF2": [0.61, 1.4, 1.0, 3.3, 5.0], "r²SCAN+rVV10": [0.58, 1.5, 0.0, 2.5, 4.3], "optB88-vdW": [0.56, 1.38, 1.2, 3.6, 5.2], "RPBE": [0.48, 1.07, 4.5, 6.3, 7.5], "bonds_at_the_saddle": "C–H 2.03 Å", "log10_prefactor": 15.7}, {"step": "CH3N(CH3)CHCH(CH3)O* → CH3N(CH2)CHCH(CH3)O* + H*", "note": "Its lowest proposed path had no saddle. Any further barrier is the height of a pose on that path over the lowest one.", "rev-vdW-DF2": [-0.25, 0.82, 5.1, 6.5, 7.5], "r²SCAN+rVV10": [-0.42, 0.79, 5.4, 6.8, 7.8], "optB88-vdW": [-0.24, 0.83, 4.9, 6.4, 7.5], "RPBE": [-0.11, 0.89, 4.4, 6.0, 7.1], "log10_prefactor": 13.7}, {"step": "CH3N(CH2)CHCH(CH3)O* → CH3CH(O)CHN(CH2)CH2* + H*", "rev-vdW-DF2": [-0.01, 0.86, 4.3, 5.7, 6.7], "r²SCAN+rVV10": [-0.05, 0.83, 4.6, 5.9, 6.8], "optB88-vdW": [-0.05, 0.85, 4.4, 5.8, 6.7], "RPBE": [0.04, 0.94, 3.5, 5.0, 6.1], "bonds_at_the_saddle": "C–H 1.86 Å", "log10_prefactor": 13.2}, {"step": "CH3CH(O)CHN(CH2)CH2* → CH3CHCHN(CH2)CH2* + O*", "rev-vdW-DF2": [0.14, 1.05, 2.9, 4.8, 6.2], "r²SCAN+rVV10": [0.13, 1.07, 2.7, 4.7, 6.0], "optB88-vdW": [0.09, 1.04, 3.0, 4.9, 6.2], "RPBE": [0.03, 1.2, 1.3, 3.5, 5.0], "bonds_at_the_saddle": "C–O 2.02 Å", "log10_prefactor": 14.1}, {"step": "CH3N(CH3)CH2C(CH3)O* → CH3N(CH3)CH2C(CH3)O(g)", "rev-vdW-DF2": [1.9, 1.9, 1.4, 4.7, 7.0], "r²SCAN+rVV10": [2.09, 2.09, -0.7, 3.0, 5.6], "optB88-vdW": [2.01, 2.01, 0.3, 3.8, 6.2], "RPBE": [0.32, 0.32, 13.0, 13.1, 13.1], "log10_prefactor": 21.4}, {"step": "CH3CHCHN(CH2)CH2* → CH2CHCHN(CH2)CH2* + H*", "rev-vdW-DF2": [0.62, 1.22, 1.5, 3.6, 5.0], "r²SCAN+rVV10": [0.58, 1.3, 0.7, 2.9, 4.4], "optB88-vdW": [0.56, 1.2, 1.8, 3.7, 5.1], "RPBE": [0.68, 1.16, 2.2, 4.1, 5.4], "bonds_at_the_saddle": "C–H 1.65 Å", "log10_prefactor": 14.3}, {"step": "CH2CHCHN(CH2)CH2* → CH2NCH2* + CH2CHCH*", "rev-vdW-DF2": [0.0, 1.41, -0.2, 2.2, 4.0], "r²SCAN+rVV10": [-0.12, 1.51, -1.4, 1.3, 3.1], "optB88-vdW": [-0.03, 1.39, 0.0, 2.4, 4.1], "RPBE": [-0.05, 1.33, 0.6, 2.9, 4.5], "bonds_at_the_saddle": "C–N 2.02 Å", "log10_prefactor": 14.6}, {"step": "CH2NCH2* + H* → CH3NCH2*", "rev-vdW-DF2": [-0.17, 0.61, 7.0, 8.1, 8.9], "r²SCAN+rVV10": [0.0, 0.78, 5.1, 6.5, 7.5], "optB88-vdW": [-0.22, 0.59, 7.2, 8.2, 9.0], "RPBE": [-0.42, 0.47, 8.4, 9.3, 9.9], "bonds_at_the_saddle": "C–H 1.77 Å", "log10_prefactor": 13.4}, {"step": "CH2CHCH* → C2H2* + CH2*", "rev-vdW-DF2": [0.93, 1.98, -7.1, -3.6, -1.1], "r²SCAN+rVV10": [0.99, 2.15, -8.9, -5.0, -2.3], "optB88-vdW": [0.99, 1.96, -6.9, -3.4, -0.9], "RPBE": [1.16, 2.13, -8.7, -4.9, -2.2], "bonds_at_the_saddle": "C–C 2.38 Å", "log10_prefactor": 13.9}, {"step": "CH3NCH2* → CH3NCH2(g)", "rev-vdW-DF2": [1.36, 1.36, 3.8, 6.1, 7.8], "r²SCAN+rVV10": [1.5, 1.5, 2.3, 4.9, 6.7], "optB88-vdW": [1.41, 1.41, 3.2, 5.7, 7.4], "RPBE": [0.59, 0.59, 11.9, 12.9, 13.1], "log10_prefactor": 18.1}, {"step": "C2H2* → C2H2(g)", "rev-vdW-DF2": [1.91, 1.91, -2.3, 1.1, 3.5], "r²SCAN+rVV10": [2.12, 2.12, -4.6, -0.8, 1.9], "optB88-vdW": [1.86, 1.86, -1.7, 1.6, 3.9], "RPBE": [1.28, 1.28, 4.4, 6.7, 8.2], "log10_prefactor": 17.9}, {"step": "CH2* + O* → HCHO*", "rev-vdW-DF2": [-0.13, 0.89, 3.3, 5.0, 6.1], "r²SCAN+rVV10": [-0.13, 0.92, 3.0, 4.7, 5.9], "optB88-vdW": [-0.09, 0.89, 3.3, 5.0, 6.1], "RPBE": [-0.09, 0.95, 2.7, 4.4, 5.7], "bonds_at_the_saddle": "C–O 2.17 Å", "log10_prefactor": 12.8}, {"step": "HCHO* → HCHO(g)", "rev-vdW-DF2": [1.47, 1.47, 2.5, 5.0, 6.7], "r²SCAN+rVV10": [1.62, 1.62, 0.9, 3.7, 5.6], "optB88-vdW": [1.53, 1.53, 1.8, 4.5, 6.3], "RPBE": [0.89, 0.89, 8.6, 10.0, 11.0], "log10_prefactor": 17.9}, {"step": "2 H* → H2*", "times": "2", "rev-vdW-DF2": [0.52, 1.32, 0.0, 2.3, 3.9], "r²SCAN+rVV10": [0.79, 1.58, -2.8, 0.0, 1.9], "optB88-vdW": [0.54, 1.36, -0.5, 1.9, 3.5], "RPBE": [0.45, 1.36, -0.5, 1.9, 3.5], "bonds_at_the_saddle": "H–H 1.08 Å", "log10_prefactor": 13.9}, {"step": "H2* → H2(g)", "times": "2", "rev-vdW-DF2": [0.05, 0.05, 11.3, 11.2, 11.1], "r²SCAN+rVV10": [0.04, 0.04, 11.4, 11.3, 11.2], "optB88-vdW": [0.06, 0.06, 11.1, 11.1, 11.0], "RPBE": [-0.02, 0.0, 12.0, 11.8, 11.6], "log10_prefactor": 11.6}, {"step": "Ni* → Ni(s)", "reaction_energy_eV": {"rev-vdW-DF2": 0.28, "r²SCAN+rVV10": 0.28, "optB88-vdW": 0.23, "RPBE": 0.4}}, {"step": "1/2 Ni(s) + Si* → 1/2 NiSi2(s)", "times": "2", "reaction_energy_eV": {"rev-vdW-DF2": -0.59, "r²SCAN+rVV10": -0.73, "optB88-vdW": -0.47, "RPBE": -0.49}}]}, {"dose": "SiH3CH3", "sum": "2 SiH3CH3(g) → 3 H2(g) + 2 CH3(g) + 2 Si*", "steps": [{"step": "SiH3CH3(g) → SiH3CH3*", "times": "2", "rev-vdW-DF2": [-0.28, 0.0, 5.1, 5.0, 5.0], "r²SCAN+rVV10": [-0.28, 0.0, 5.1, 5.0, 5.0], "optB88-vdW": [-0.35, 0.0, 5.1, 5.0, 5.0], "RPBE": [0.14, 0.14, 1.3, 1.8, 2.2]}, {"step": "SiH3CH3* → SiH2CH3* + H*", "times": "2", "rev-vdW-DF2": [-0.75, 0.73, 4.8, 6.0, 6.9], "r²SCAN+rVV10": [-0.98, 0.67, 5.4, 6.5, 7.3], "optB88-vdW": [-0.73, 0.81, 3.9, 5.3, 6.3], "RPBE": [-0.61, 0.88, 3.2, 4.7, 5.8], "bonds_at_the_saddle": "Si–H 1.76 Å", "log10_prefactor": 12.5}, {"step": "SiH2CH3* → SiHCH3* + H*", "times": "2", "rev-vdW-DF2": [0.07, 0.76, 4.4, 5.8, 6.7], "r²SCAN+rVV10": [-0.02, 0.85, 3.5, 5.0, 6.1], "optB88-vdW": [0.15, 0.86, 3.4, 4.9, 6.0], "RPBE": [0.12, 0.85, 3.5, 5.0, 6.1], "bonds_at_the_saddle": "Si–H 1.58 Å", "log10_prefactor": 12.5}, {"step": "SiHCH3* → SiCH3* + H*", "times": "2", "rev-vdW-DF2": [-0.04, 0.41, 9.1, 9.8, 10.2], "r²SCAN+rVV10": [-0.09, 0.44, 8.8, 9.5, 10.0], "optB88-vdW": [-0.06, 0.43, 8.9, 9.6, 10.1], "RPBE": [-0.14, 9.6, 10.2, 10.6], "bonds_at_the_saddle": "Si–H 2.05 Å", "log10_prefactor": 13.4}, {"step": "SiCH3* → CH3* + Si*", "times": "2", "rev-vdW-DF2": [-0.48, 0.99, 2.5, 4.3, 5.5], "r²SCAN+rVV10": [-0.48, 1.12, 1.2, 3.2, 4.6], "optB88-vdW": [-0.52, 1.01, 2.3, 4.1, 5.4], "RPBE": [-0.39, 1.1, 1.3, 3.3, 4.7], "bonds_at_the_saddle": "C–Si 2.22 Å", "log10_prefactor": 13.0}, {"step": "CH3* → CH3(g)", "times": "2", "rev-vdW-DF2": [2.7, 2.7, -11.1, -6.4, -3.1], "r²SCAN+rVV10": [2.71, 2.71, -11.1, -6.4, -3.1], "optB88-vdW": [2.69, 2.69, -10.9, -6.2, -2.9], "RPBE": [2.29, 2.29, -6.7, -2.7, 0.0], "log10_prefactor": 17.4}, {"step": "2 H* → H2*", "times": "3", "values": "as above"}, {"step": "H2* → H2(g)", "times": "3", "values": "as above"}]}]}, "competing_reactions": {"fastest_steps_of_each_reactant_and_ligand": {"Ni(dmap)2*": [{"step": "Ni(dmap)2* → Ni(CH3N(CH3)CH2C(CH3)O)(dmap)* + H*", "values": "as above"}, {"step": "Ni(dmap)2* → Ni(dmap)* + dmap*", "rev-vdW-DF2": [-3.48, 0.68, 6.1, 7.3, 8.2], "r²SCAN+rVV10": [-3.6, 0.48, 8.3, 9.1, 9.7], "optB88-vdW": [-3.34, 0.61, 6.8, 7.9, 8.7], "RPBE": [-3.08, 0.76, 5.3, 6.6, 7.6], "bonds_at_the_saddle": "Ni–N 2.08 Å", "log10_prefactor": 13.3}, {"step": "Ni(dmap)2* → Ni(dmap)2(g)", "rev-vdW-DF2": [1.5, 1.5, 3.5, 6.0, 7.8], "r²SCAN+rVV10": [1.72, 1.72, 1.2, 4.1, 6.2], "optB88-vdW": [1.69, 1.69, 1.5, 4.4, 6.4], "RPBE": [-0.05, 0.0, 13.0, 13.1, 13.1], "log10_prefactor": 19.3}], "SiH3CH3*": [{"step": "SiH3CH3* → SiH3CH3(g)", "rev-vdW-DF2": [0.28, 0.28, 12.3, 12.6, 12.8], "r²SCAN+rVV10": [0.28, 0.28, 12.3, 12.6, 12.8], "optB88-vdW": [0.35, 0.35, 11.6, 12.0, 12.3], "RPBE": [-0.14, 0.0, 13.0, 13.1, 13.1], "log10_prefactor": 15.1}, {"step": "SiH3CH3* → SiH2CH3* + H*", "values": "as above"}, {"step": "SiH3CH3* → SiH3* + CH3*", "rev-vdW-DF2": [-0.86, 1.59, -5.0, -2.1, 0.0], "r²SCAN+rVV10": [-1.09, 1.58, -4.8, -2.0, 0.0], "optB88-vdW": [-0.84, 1.68, -5.9, -2.8, -0.7], "RPBE": [-0.67, 1.82, -7.4, -4.1, -1.8], "bonds_at_the_saddle": "C–Si 2.27 Å", "log10_prefactor": 11.9}], "dmap*": [{"step": "dmap* → CH3N(CH3)CHCH(CH3)O* + H*", "values": "as above"}, {"step": "dmap* → CH3N(CH3)CH2C(CH3)O* + H*", "rev-vdW-DF2": [0.61, 1.6, -1.9, 0.8, 2.7], "r²SCAN+rVV10": [0.63, 1.58, -1.7, 0.9, 2.8], "optB88-vdW": [0.57, 1.58, -1.8, 0.9, 2.8], "RPBE": [0.76, 1.6, -1.9, 0.8, 2.7], "bonds_at_the_saddle": "C–H 2.25 Å", "log10_prefactor": 14.8}]}, "the_precursor_alone": {"about": "One dose and purge of the precursor on the clean face at 400 °C, in rev-vdW-DF2's simulation.", "gases_given_off_less_taken_up_per_nm2": {"H2(g)": 11, "CH3NCH2(g)": 10, "Ni(dmap)2(g)": -10, "CH3N(CH3)CH2C(CH3)O(g)": 10, "CH3CHCH2(g)": 9.8, "C2H2(g)": 0.2, "C2H4(g)": 0.029}, "left_on_each_nm2": {"O*": 10, "CH2CHCH*": 0.27}, "one_of_its_routes": "1/3 NiSi2(s) + Ni(dmap)2(g) → 2/3 Ni2Si(s) + CH3N(CH3)CH2C(CH3)O(g) + CH3CHCH2(g) + CH3NCH2(g) + H2(g) + O*", "steps": [{"step": "Ni(dmap)2(g) → Ni(dmap)2*", "values": "as above"}, {"step": "Ni(dmap)2* → Ni(CH3N(CH3)CH2C(CH3)O)(dmap)* + H*", "values": "as above"}, {"step": "Ni(CH3N(CH3)CH2C(CH3)O)(dmap)* → Ni(dmap)* + CH3N(CH3)CH2C(CH3)O*", "values": "as above"}, {"step": "Ni(dmap)* → Ni* + dmap*", "values": "as above"}, {"step": "dmap* → CH3N(CH3)CHCH(CH3)O* + H*", "values": "as above"}, {"step": "CH3N(CH3)CHCH(CH3)O* → CH3N(CH2)CHCH(CH3)O* + H*", "values": "as above"}, {"step": "CH3N(CH2)CHCH(CH3)O* → CH3CH(O)CHN(CH2)CH2* + H*", "values": "as above"}, {"step": "CH3CH(O)CHN(CH2)CH2* → CH3CHCHN(CH2)CH2* + O*", "values": "as above"}, {"step": "CH3N(CH3)CH2C(CH3)O* → CH3N(CH3)CH2C(CH3)O(g)", "values": "as above"}, {"step": "CH3CHCHN(CH2)CH2* → CH2CHCHN(CH2)CH2* + H*", "values": "as above"}, {"step": "CH2CHCHN(CH2)CH2* → CH2NCH2* + CH2CHCH*", "values": "as above"}, {"step": "CH2NCH2* + H* → CH3NCH2*", "values": "as above"}, {"step": "CH2CHCH* + H* → CH3CHCH*", "rev-vdW-DF2": [-0.1, 0.98, 2.8, 4.6, 5.9], "r²SCAN+rVV10": [0.04, 1.16, 0.9, 3.0, 4.5], "optB88-vdW": [-0.08, 1.03, 2.3, 4.2, 5.5], "RPBE": [-0.33, 1.03, 2.3, 4.2, 5.5], "bonds_at_the_saddle": "C–H 1.74 Å", "log10_prefactor": 13.2}, {"step": "CH3CHCH* + H* → CH3CHCH2*", "rev-vdW-DF2": [-0.3, 1.04, 1.2, 3.0, 4.3], "r²SCAN+rVV10": [-0.2, 1.16, -0.1, 1.9, 3.4], "optB88-vdW": [-0.26, 1.16, -0.1, 1.9, 3.4], "RPBE": [-0.08, 1.38, -2.4, 0.0, 1.7], "bonds_at_the_saddle": "C–H 1.70 Å", "log10_prefactor": 12.2}, {"step": "CH3CHCH2* → CH3CHCH2(g)", "rev-vdW-DF2": [1.07, 1.07, 7.2, 9.0, 10.3], "r²SCAN+rVV10": [1.23, 1.23, 5.4, 7.6, 9.1], "optB88-vdW": [1.1, 1.1, 6.8, 8.7, 10.1], "RPBE": [0.33, 0.33, 13.0, 13.1, 13.1], "log10_prefactor": 18.4}, {"step": "CH3NCH2* → CH3NCH2(g)", "values": "as above"}, {"step": "2 H* → H2*", "values": "as above"}, {"step": "H2* → H2(g)", "values": "as above"}, {"step": "Ni* → Ni(s)", "values": "as above"}, {"step": "2/3 NiSi2(s) → 1/3 Ni2Si(s) + Si*", "times": "2", "reaction_energy_eV": {"rev-vdW-DF2": 0.22, "r²SCAN+rVV10": 0.38, "optB88-vdW": 0.13, "RPBE": 0.14}}, {"step": "1/2 Ni(s) + Si* → 1/2 NiSi2(s)", "times": "2", "values": "as above"}]}, "by_thermodynamics": {"about": "Each reactant's most favourable overall reaction by itself or with the film, whatever its rate, among the calculated solids and this network's gases, by rev-vdW-DF2's free energy at 300 °C.", "Ni(dmap)2": {"reaction": "27/2 NiSi2(s) + Ni(dmap)2(g) → 1/2 Si3N4(s) + 29/2 NiSi(s) + SiO2(s) + 10 SiC(s) + 12 H2(g)", "electronic energy, and free energy at 200, 300 and 400 °C with each gas at 1 bar, in eV": {"rev-vdW-DF2": [-12.47, -20.58, -21.72, -22.88], "r²SCAN+rVV10": [-12.01, -20.13, -21.27, -22.43], "optB88-vdW": [-14.07, -22.19, -23.32, -24.49], "RPBE": [-8.52, -16.64, -17.78, -18.94]}, "agreement": "The functionals agree on the sign at 300 °C, where they differ by up to 5.54 eV, or 26% of its mean size."}, "SiH3CH3": {"reaction": "SiH3CH3(g) → SiC(s) + 3 H2(g)", "electronic energy, and free energy at 200, 300 and 400 °C with each gas at 1 bar, in eV": {"rev-vdW-DF2": [-0.01, -1.2, -1.38, -1.57], "r²SCAN+rVV10": [0.08, -1.11, -1.29, -1.48], "optB88-vdW": [0.03, -1.17, -1.35, -1.53], "RPBE": [0.6, -0.59, -0.77, -0.96]}, "agreement": "The functionals agree on the sign at 300 °C, where they differ by up to 0.61 eV, or 51% of its mean size."}}, "decomposition_in_the_gas": {"method": "Single points in Gaussian bases in our DFT code, on PBE0-D3(BJ) structures, for the single steps that a search with the learned potential OrbMol-v2 found likeliest. Saddles have transition-state theory's rates, and bonds that break without one a ceiling, from rejoining at every collision. The rates are for 10 Pa of the vapour in 100 Pa of N2, and are forward ones alone, so less is lost where the products rejoin. Surfaces, chains and routes of several steps aren't counted, and can be far faster. Against 5 measured rates of silanes' and aluminium alkyls' eliminations at high pressure, the rates were off by a mean factor of 18.1 in ωB97M-V, 19.8 in PBE0-D3(BJ) and 86.0 in r²SCAN-D4. As free-energy barriers, in ωB97M-V, 8 differences between them of over 0.2 eV (0.68 on average) were 29% off, and 100% had the right sign. So ωB97M-V missed our pass mark (tenfold, with differences under 50% off and 85% right in sign). No transition metal's rate was checked, nor the slowing at low pressure. These rates aren't in the simulation.", "Ni(dmap)2": {"fastest_at_400_°C": "Ni(dmap)2 → NiH(dmap) + CH3N(CH3)CH2C(CH3)O", "doubts": ["Some of these results are doubtful; see the notes after them."], "log10 of the calculated channels' forward rate per second at 200, 300 and 400 °C": {"ωB97M-V": [-4.7, -1.4, 0.9], "PBE0-D3(BJ)": [-3.3, -0.3, 1.9], "r²SCAN-D4": [-3.3, 0.2, 2.5], "ωB97M(2)": [-8.7, -3.2, 0.1], "CCSD(T)": [-6.8, -1.6, 0.8]}, "notes_on_the_results": {"doubts": ["The total lacks Ni(dmap)2 → Ni(dmap)(CH3) + CH3N(CH3)CH2CHO, which has no rate but may be faster.", "The fastest channel, Ni(dmap)2 → NiH(dmap) + CH3N(CH3)CH2C(CH3)O, needs a change of spin, so its real rate may be lower by many powers of ten.", "ωB97M-V's energy of Ni(dmap)2 → NiH(dmap) + CH3N(CH3)CH2C(CH3)O is 44 kJ/mol below CCSD(T)'s 293 (both electronic), so the main value is unsure.", "The energy of Ni(dmap)2 → NiH(dmap) + CH3N(CH3)CH2C(CH3)O by ωB97M(2) lies 49 kJ/mol outside the other functionals' 243 to 262 (all electronic). Either side may be wrong."]}}, "SiH3CH3": {"fastest_at_400_°C": "SiH3CH3 → SiHCH3 + H2", "doubts": ["This molecule is one of the check's. At 915 °C and high pressure, ωB97M-V's rate for single molecules is 1.8 times too slow."], "log10 of the calculated channels' forward rate per second at 200, 300 and 400 °C": {"ωB97M-V": [-14.1, -9.2, -5.7], "PBE0-D3(BJ)": [-12.9, -8.2, -4.9], "r²SCAN-D4": [-12.6, -7.9, -4.7], "ωB97M(2)": [-15.1, -10.0, -6.4], "CCSD(T)": [-14.6, -9.5, -6.0]}}}}, "simulated_growth": {"about": "Simulated every 25 °C. Growth is the metal's atoms a nm² in the last cycle, and counts from 0.15. It's unlimited, as in chemical vapour deposition, if it's over 30 or if a dose of the precursor by itself still deposits over a quarter as much after 200 to 1,900 s of it, on the shared steps, which lack any traps or routes that this cycle's add. That deposit may then still be changing, by tenfold or more. What one reactant deposits otherwise is named at about that share, and etching is a net loss of the metal. Such rates assume an endless supply of gas. Self-limited growth needn't be saturated, since the cycle may clear the residues that stop a reactant by itself. A window is where growth is self-limited, the metal's share of the deposit is within 9 at.% of the film's, the precursor doesn't go on depositing with its residues, and no foreign solid is named. One is named only if it's favoured at the end of every dose (in unlimited growth, of the precursor's), among the elements and the incomplete set of compounds, nearly all binary, that were calculated. The face also has to hold over one atom a nm² of each of its foreign elements, even if only in whole ligands, so a solid may be favoured within a window too. Of several, the one that gains most for each of its atoms is named, though another may be more stable. Where the cycles swing, and no solid passes that test in all of them, one that passes it in over half of them is named. All four functionals put every checked deposition from a halide, a carbonyl or RuO4 too far uphill, by about half of its enthalpy's mean size, so a lack of growth, or etching, may be false even where they agree.", "doubt": "Any metal from the precursor by itself grows at this compound face's rates, though it would soon cover the face, so such growth may be false. The precursor's carbon has no sink in the model's main runs, so any that stays shuts the face, and limits the growth by assumption. A lack of deposition by the precursor alone, or a window's upper end, is therefore no sign that it's stable. In the other limit, if its carbon can also become graphite with no barrier, which may be too easy, the precursor alone still stops up to 650 °C in rev-vdW-DF2. Other residues, or fragments that don't reach bare C, can still shut the face, so that is no sign of stability either. Near or below the simulated amounts of O*, DFT's layers rebuild the face or react, so their saturation is unsure, and a real face may go on reacting.", "rev-vdW-DF2": {"outcomes": {"50 to 225 °C": "no growth of NiSi2, with solid SiO2 favoured", "250 to 300 °C": "no growth of NiSi2, with solid C favoured", "325 to 500 °C": "no growth of NiSi2, with solid SiO2 favoured", "525 to 575 °C": "self-limited growth, with solid SiO2 favoured", "600 to 650 °C": "unlimited growth, with solid SiO2 favoured"}, "°C": [100, 150, 200, 250, 300, 350, 400], "Ni in a cycle": [0, 0, 0, 0, 0.033, 0, 0], "Si in a cycle": [0, 0, 0.013, 0, 0.067, 0, 0], "Ni from the precursor alone, with no sink for its carbon": [0, 0, 0, 0.021, 0, 0, 0.005], "Ni from the precursor alone, if its residues can form solids, and its carbon graphite, with no barrier": [0, 0, 0, 0.021, 0, 0, 0], "still_changing_in_the_last_cycle": "200 to 225 and 275 to 325 °C", "earlier_cycles_that_did_grow_where_the_last_doesn't,_if_ten_or_more": {"325 °C": 15, "350 °C": 10}, "C left in broken ligands by its first dose": [6.4, 12, 17, 12, 6.0, 2.5, 0.86], "at_400_°C_where_the_cycles_give_no_growth": {"left_on_each_nm2": {"Si*": 16, "O*": 11}, "most_limiting_step": "C* + O* → CO*, in the dose and purge of SiH3CH3. Its barrier on the bare face is 0.90 eV. Made ten times faster both ways, it raises the growth a few cycles later from 0.00042 to 0.00072, the most of 26 tried that pile up no residue. Over the last 20 of 200 more cycles the mean growth is 0.00039 with that haste, and 0.00023 without."}}, "r²SCAN+rVV10": {"outcomes": {"50 to 625 °C": "no growth of NiSi2, with solid SiO2 favoured", "650 °C": "unlimited growth, with solid SiO2 favoured"}, "°C": [100, 150, 200, 250, 300, 350, 400], "Ni in a cycle": [0, 0, 0, 0, 0.023, 0, 0], "Si in a cycle": [0, 0, 0.013, 0, 0.047, 0, 0], "Ni from the precursor alone, with no sink for its carbon": [0, 0, 0, 0, 0.024, 0, 0], "Ni from the precursor alone, if its residues can form solids, and its carbon graphite, with no barrier": [0, 0, 0, 0, 0.024, 0, 0], "still_changing_in_the_last_cycle": "300 °C", "earlier_cycles_that_did_grow_where_the_last_doesn't,_if_ten_or_more": {"325 °C": 19, "350 °C": 13}, "C left in broken ligands by its first dose": [8.9, 10, 20, 19, 16, 5.8, 2.7], "at_400_°C_where_the_cycles_give_no_growth": {"left_on_each_nm2": {"Si*": 16, "O*": 11}, "most_limiting_step": "None was found within a few cycles, but making OH* + H* → H2O* ten times faster both ways helps later. Over the last 20 of 200 more cycles the mean growth is 0.0004 with that haste, and 7.9e-05 without. No other step was followed so long."}}, "optB88-vdW": {"outcomes": {"50 to 250 °C": "no growth of NiSi2, with solid SiO2 favoured", "275 to 300 °C": "no growth of NiSi2, with solid C favoured", "325 to 500 °C": "no growth of NiSi2, with solid SiO2 favoured", "525 to 550 °C": "self-limited growth, with solid SiO2 favoured", "575 to 650 °C": "unlimited growth, with solid SiO2 favoured"}, "°C": [100, 150, 200, 250, 300, 350, 400], "Ni in a cycle": [0, 0, 0, 0, 0.0079, 0, 0], "Si in a cycle": [0, 0, 0, 0.061, 0.016, 0, 0], "Ni from the precursor alone, with no sink for its carbon": [0, 0, 0, 0.027, 0.013, 0.014, 0.019], "Ni from the precursor alone, if its residues can form solids, and its carbon graphite, with no barrier": [0, 0, 0, 0.027, 0.013, 0.014, 0.019], "still_changing_in_the_last_cycle": "225, 275 to 300 and 450 °C", "earlier_cycles_that_did_grow_where_the_last_doesn't,_if_ten_or_more": {"300 °C": 10, "325 °C": 16, "350 °C": 11}, "C left in broken ligands by its first dose": [6.4, 16, 20, 18, 7.1, 6.2, 3.5], "at_400_°C_where_the_cycles_give_no_growth": {"left_on_each_nm2": {"Si*": 16, "O*": 11}, "most_limiting_step": "C* + O* → CO*, in the dose and purge of SiH3CH3. Its barrier on the bare face is 0.96 eV. Made ten times faster both ways, it raises the growth a few cycles later from 0.00056 to 0.0011, the most of 27 tried that pile up no residue. Over the last 20 of 200 more cycles the mean growth is 0.00072 with that haste, and 0.00035 without."}}, "RPBE": {"outcomes": {"50 to 650 °C": "no growth of NiSi2"}, "°C": [100, 150, 200, 250, 300, 350, 400], "Ni in a cycle": [0, 0, 0, 0, 0, 0, 0], "Si in a cycle": [0, 0, 0, 0, 0, 0, 0], "Ni from the precursor alone, with no sink for its carbon": [0, 0, 0, 0, 0, 0, 0], "Ni from the precursor alone, if its residues can form solids, and its carbon graphite, with no barrier": [0, 0, 0, 0, 0, 0, 0], "still_changing_in_the_last_cycle": "625 °C", "C left in broken ligands by its first dose": [0, 0, 0, 0, 0, 0, 0], "at_400_°C_where_the_cycles_give_no_growth": {"left_on_each_nm2": {"Si*": 1.5}, "most_limiting_step": "Ni(dmap)2* → Ni(CH3N(CH3)CH2C(CH3)O)(dmap)* + H*, in the dose and purge of Ni(dmap)2. Its barrier on the bare face is 0.69 eV. Made ten times faster both ways, it raises the growth a few cycles later from 5.8e-05 to 0.00056, the most of 24 tried that pile up no residue. Over the last 20 of 200 more cycles the mean growth is 0.00053 with that haste, and 5.7e-05 without."}}, "rev-vdW-DF2, if every adsorbate crowds every other": {"50 to 525 °C": "no growth of NiSi2, with solid SiO2 favoured", "550 to 625 °C": "self-limited growth, off the film's composition, with solid SiO2 favoured", "650 °C": "self-limited growth, with solid SiO2 favoured; a dose converts or removes nearly all of the main solid within reach, so the amounts may depend on that assumed depth"}}, "one_simulated_cycle": {"about": "Cycle 68 of rev-vdW-DF2's simulation at 525 °C, on each nm². Only the largest amounts are given.", "doses": [{"dose": "Ni(dmap)2", "gases_given_off_less_taken_up": {"H2(g)": 0.69, "C2H2(g)": 0.36, "CH3N(CH3)CH2C(CH3)O(g)": 0.36, "Ni(dmap)2(g)": -0.36, "CH3NCH2(g)": 0.34, "CH3(g)": 0.12, "HCHO(g)": 0.078}, "left_after_its_purge": {"Si*": 15, "O*": 11}, "change_in_solids": {"NiSi2(s)": 0.35}}, {"dose": "SiH3CH3", "gases_given_off_less_taken_up": {"H2(g)": 1.4, "SiH3CH3(g)": -0.72, "CH3(g)": 0.27, "HCHO(g)": 0.2, "C2H2(g)": 0.084, "CO(g)": 0.034, "C2H4(g)": 0.022}, "left_after_its_purge": {"Si*": 16, "O*": 11}, "change_in_solids": {}}]}, "simulated_window_up_to_400_°C": {"rev-vdW-DF2": "none", "r²SCAN+rVV10": "none", "optB88-vdW": "none", "RPBE": "none", "agreement": "No functional has one.", "rev-vdW-DF2, if every adsorbate crowds every other": "none"}}